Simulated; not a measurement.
{"formula": "Ca3Te2Se", "space_group": "Immm", "property": "infrared spectrum", "method": {"name": "r²SCAN+rVV10, from the harmonic vibrations at Γ and the Born charges, with the response to a field in r²SCAN", "program": "dft", "known_error": "In our tests of r²SCAN on 200 measured infrared and Raman lines of 41 crystals, half of the frequencies were within 1.6% and nine in ten within 7%, soft ones worst, but no intensity was compared with a measurement."}, "notes": ["By symmetry, the optical modes are 2Ag + 2B2g + 2B3g, seen in Raman spectra alone; and 3B1u + 3B2u + 3B3u, seen in infrared spectra alone.", "Only a few kinds of bond are examined in naming a mode's motion, so it may also stretch others.", "The lines are at their harmonic, transverse frequencies. Stability away from Γ wasn't calculated. Intensities are areas, averaged over directions and for a mole of the formula as it's written. A relative one has the largest as 100, and is null where symmetry forbids the line. Brackets give the direction of the field that is absorbed. Only the main shares of the kinetic energy are given.", "The values leave out spin–orbit coupling.", "The remaining notes are on the crystal's structure and ground state.", "The gap in r²SCAN+rVV10 is typically 20 to 30% too narrow, by our tests.", "With spin–orbit coupling a gap in r²SCAN+rVV10 is usually too narrow, so it needn't be nearer the real one than the gap without."], "structure": {"cell": {"a": 4.372, "b": 6.224, "c": 13.181}, "sites": [["Ca", "2a", 0, 0, 0], ["Ca", "4i", 0, 0, 0.345], ["Te", "4j", 0.5, 0, 0.1692], ["Se", "2d", 0.5, 0, 0.5]], "relaxed_in": "r²SCAN+rVV10", "starting_structure": "a calculated one from the Alexandria database"}, "values": {"infrared_active_lines": 9, "strongest_line_cm-1": 168, "its_intensity_km_per_mol": 474, "total_intensity_km_per_mol": 1680, "highest_polar_longitudinal_frequency_cm-1": 242, "lines": [{"frequency_cm-1": 78, "symmetry": "B3g", "relative_intensity": null, "raman_active": true, "kinetic_energy": "Te 79%, Ca 21%"}, {"frequency_cm-1": 86, "symmetry": "B2g", "relative_intensity": null, "raman_active": true, "kinetic_energy": "Te 88%"}, {"frequency_cm-1": 98, "symmetry": "B2u (∥ b)", "relative_intensity": 0, "raman_active": false, "kinetic_energy": "Se 44%, Ca 31%, Te 25%"}, {"frequency_cm-1": 100, "symmetry": "B3u (∥ a)", "relative_intensity": 1, "raman_active": false, "kinetic_energy": "Se 52%, Te 30%, Ca 17%"}, {"frequency_cm-1": 110, "symmetry": "Ag", "relative_intensity": null, "raman_active": true, "kinetic_energy": "Te 97%"}, {"frequency_cm-1": 122, "symmetry": "B2u (∥ b)", "relative_intensity": 49, "raman_active": false, "kinetic_energy": "Ca 61%, Se 39%", "motion": "stretches Ca–Se"}, {"frequency_cm-1": 123, "symmetry": "B1u (∥ c)", "relative_intensity": 2, "raman_active": false, "kinetic_energy": "Se 55%, Te 33%"}, {"frequency_cm-1": 144, "symmetry": "B2g", "relative_intensity": null, "raman_active": true, "kinetic_energy": "Ca 88%"}, {"frequency_cm-1": 159, "symmetry": "B3u (∥ a)", "relative_intensity": 45, "raman_active": false, "kinetic_energy": "Ca 73%, Se 27%", "motion": "stretches Ca–Se"}, {"frequency_cm-1": 168, "symmetry": "B1u (∥ c)", "relative_intensity": 100, "raman_active": false, "kinetic_energy": "Ca 67%, Se 27%", "motion": "stretches Ca–Se and Ca–Te"}, {"frequency_cm-1": 178, "symmetry": "B3u (∥ a)", "relative_intensity": 72, "raman_active": false, "kinetic_energy": "Ca 84%", "motion": "stretches Ca–Te"}, {"frequency_cm-1": 193, "symmetry": "B2u (∥ b)", "relative_intensity": 67, "raman_active": false, "kinetic_energy": "Ca 81%, Te 19%", "motion": "stretches Ca–Te"}, {"frequency_cm-1": 193, "symmetry": "Ag", "relative_intensity": null, "raman_active": true, "kinetic_energy": "Ca 97%"}, {"frequency_cm-1": 195, "symmetry": "B3g", "relative_intensity": null, "raman_active": true, "kinetic_energy": "Ca 79%, Te 21%", "motion": "stretches Ca–Te"}, {"frequency_cm-1": 200, "symmetry": "B1u (∥ c)", "relative_intensity": 18, "raman_active": false, "kinetic_energy": "Ca 94%", "motion": "stretches Ca–Te"}]}, "ground_state": {"method": "r²SCAN+rVV10", "program": "dft", "energy_above_hull_meV_per_atom": 23, "magnetic_order": "none"}, "notes_on_the_results": {"notes": ["The Born charges, as means over directions and each element's atoms, are 2.35 for Ca, −2.27 for Te and −2.51 for Se."]}, "run_times": {"this_property": ["r²SCAN+rVV10 finite-difference Γ-point phonons with their ground state (6 atoms, 72 k-points): 26 s on 16 vCPUs (AMD EPYC).", "r²SCAN DFPT permittivity and Born charges with their ground state (6 atoms, 72 k-points, further k-points of its own for the field's response): 56 s on 4 vCPUs (AMD EPYC).", "Together these used 11 vCPU-minutes."]}}